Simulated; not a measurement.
{"formula": "Ag2SnGeSe4", "space_group": "Pmn2_1", "property": "Mössbauer parameters", "of": {"nucleus": "119Sn"}, "method": {"name": "r²SCAN+rVV10", "program": "dft", "known_error": "In our tests its isomer shifts missed 27 measured ones by 0.12 mm/s on average, and its splittings were typically a quarter off, and too large for tin(II)."}, "notes": ["The parameters are for atoms at rest. Velocities are for the γ ray of 23.87 keV. The splitting has the sign of eQVzz, for the excited level's tabulated quadrupole moment Q of −132 mb (Stone, IAEA, INDC(NDS)-0833, 2021).", "The isomer shift is against CaSnO₃ or SnO₂, from the density at the nucleus by a straight line that is fitted to the measured shifts of 27 sites. How well it ranks similar crystals hasn't been tested.", "Spin–orbit coupling is left out, which can move the gradients at and beside Sn. In our tests it moved some heavy elements' by next to nothing, and Bi's in Bi₂Se₃ by over half.", "The remaining notes are on the crystal's structure and ground state.", "r²SCAN+rVV10 puts Cu's and Ag's filled d levels too high, so such a compound's gap is typically 0.6 to 1.1 eV too narrow, and can close."], "structure": {"cell": {"a": 9.59, "b": 6.735, "c": 6.461}, "sites": [["Ag", "4b", 0.2456, 0.2037, 0], ["Sn", "2a", 0, 0.7373, 0.0349], ["Ge", "2a", 0, 0.3411, 0.4972], ["Se", "2a", 0, 0.3424, 0.1245], ["Se", "2a", 0, 0.6772, 0.6116], ["Se", "4b", 0.2096, 0.186, 0.5951]], "relaxed_in": "r²SCAN+rVV10", "starting_structure": "a calculated one from the Alexandria database"}, "values": {"sites": {"Sn": {"isomer_shift_mm_per_s": 3.34, "quadrupole_splitting_mm_per_s": 0.81, "Vzz_1e21_V_per_m2": -9.77, "asymmetry": 0.12, "Vzz_axis": "at 29° to its shortest bond (to Se)"}}}, "ground_state": {"method": "r²SCAN+rVV10", "program": "dft", "energy_above_hull_meV_per_atom": 37, "magnetic_order": "none"}, "notes_on_the_results": {"notes": ["By Löwdin's projections, Sn's valence shell holds 1.80 s and 1.82 p electrons, of which the p orbital along the axis of Vzz holds 0.69 electrons, and the two across it 0.56 each on average. These counts move charge from anions to cations, so they compare only between sites with like neighbours, and to about 0.03 electron. In our tests an imbalance of under 0.2 electron followed the gradient poorly. In a few test crystals an s electron was worth about +3.6 mm/s of shift, and a p electron −0.4."]}, "run_times": {"this_property": ["r²SCAN+rVV10 single point with electric field gradients (16 atoms, 96 k-points): 21 s on 16 vCPUs (AMD EPYC).", "r²SCAN+rVV10 single point (16 atoms, 96 k-points): 34 s on 16 vCPUs (AMD EPYC).", "Together these used 15 vCPU-minutes."]}}